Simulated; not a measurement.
{"material": "amorphous SiO₂/largely crystalline HfO₂ with an oxide layer of 75% Lu and 25% Be", "family": "dipole layers between amorphous silica and largely crystalline hafnia", "design": {"dopant": "Lu", "codopant": "Be", "share": 25}, "added_cations_1e14_per_cm2": {"Be": 1.81, "Lu": 5.44}, "method": "Learned potentials made this structure. NEP89 quenched the two films, and PET-MAD relaxed them, and then, with every mass set to 25 u, melted the middle of the stack at 5000 K, held it at 3200 K for 4.5 ps, cooled it to 1400 K in 9 ps and then to 100 K, and relaxed it. r²SCAN at 500 eV (PAW, Γ point, dipole correction) then relaxed it for up to 12 steps, towards 0.12 eV/Å. Atoms tagged 0 stayed where the potentials put them, and those tagged 2 moved as one body. The undoped stacks' and crystalline oxides' values were calculated beforehand in the DFT code, with the same PAW files. A threshold shift is the vacuum step of a blank, which is the same stack with a layer of HfO₂, less this stack's.", "check_against_measurements": "This method missed its check: for six elements, differences between mean shifts were 0.32 V off, where 0.25 was allowed and predicting no change gives 0.44. That supports a large change's direction, and not its size. The other quantities are unchecked. No measured shift was compared for Be. No measured shift was compared for Lu.", "limits": "There is no silicon channel, gate metal or fixed charge, and the layer was put at the interface by hand. The potentials have no explicit long-range electrostatics. PET-MAD's energies favour large dipoles more than r²SCAN's do, so it probably exaggerates differences between layers. The slab's free faces can set its gap. The melt's height is fixed by an assumed volume for each oxide, which the added thickness mostly repeats.", "note": "This is one small glass. Its step scatters from glass to glass by 0.6 to 1.2 V, depending on the layer, so only the mean of many is a prediction. A state's shares are as the DFT code divides it among the atoms, and another division would give other shares.", "zero_of_the_shifts": "The blank only adds HfO₂ to HfO₂, which should shift nothing, yet its vacuum step lies 0.26 ± 0.05 V from that of the stack with no layer, for an unknown cause. So the zero of these shifts is unsure by about that much, and those from the blank were mostly more negative than the measured ones. This layer's mean shift is negative from the blank and positive from the stack with no layer, so the calculation doesn't show which way it moves a threshold.", "threshold_shift_of_all_cells_V": {"mean": -0.246, "standard_error": 0.077, "cells": 128, "mean_from_the_stack_with_no_layer": 0.019}, "r2SCAN": {"vacuum_step_hafnia_less_silica_eV": -2.04, "slab_gap_eV": 3.728, "highest_filled_state_shares": {"O": 0.9, "Si": 0.03, "Hf": 0.0, "Lu": 0.06, "Be": 0.0}, "lowest_empty_state_shares": {"O": 0.39, "Si": 0.0, "Hf": 0.6, "Lu": 0.0, "Be": 0.0}, "threshold_shift_V": 1.124, "largest_force_left_eV_per_angstrom": 1.458, "dopants": {"Be": {"effective_coordination_number": 2.97, "oxygen_bond_angstrom": 1.537, "share_of_its_oxygens_on_Si": 0.5, "share_of_its_oxygens_on_Hf": 0.17}, "Lu": {"effective_coordination_number": 5.23, "oxygen_bond_angstrom": 2.228, "share_of_its_oxygens_on_Si": 0.46, "share_of_its_oxygens_on_Hf": 0.65}}, "Si_O_Si_bridges": 39, "oxygens_on_one_Si": 19, "O_O_bonds": 0}, "structure_from_the_learned_potentials": {"cell_angstrom": [10.5, 10.5, 29.0], "elements": "O O O O O O O O O O Si O O Si O Si O Si Si Si O O Si O Si Si O O O O O O O O O Si Si Si Si O O O O Si Si Si Si O O O O O O Si O Si Si Si O Si Si O O O Si O O O O O O O O O Hf O O Hf O O O O Hf Hf O Hf Hf O O O O O O O Hf Hf Hf O O O Hf O O O O Hf O O O O O Hf Hf O O O O Hf O O O Hf Hf O O Hf Hf O O O Hf O Hf O O Hf Hf O Hf O Hf O O O O O O O O O O O O Lu Lu Lu Lu Lu Be Be O O Lu", "tags": "1111110101100110011011001100011111101000000011001010110101000101010000002122121222221111211211111221122111122212122222112121221122222111112122111111111111111111111", "positions_angstrom": [[2.183, 4.482, 11.984], [3.328, 6.625, 12.977], [9.432, 10.218, 10.969], [1.352, 0.393, 10.027], [10.163, 4.488, 10.811], [10.46, 4.003, 13.472], [4.453, 9.65, 6.919], [8.941, 0.499, 13.524], [8.537, 1.467, 6.47], [8.886, 6.698, 11.186], [3.569, 5.391, 11.947], [7.376, 3.233, 5.157], [0.946, 4.693, 7.159], [6.455, 0.914, 18.924], [5.707, 0.051, 10.687], [6.876, 3.673, 9.08], [5.668, 2.308, 6.682], [2.175, 1.688, 16.078], [1.816, 1.922, 10.348], [7.638, 4.477, 6.198], [7.579, 4.659, 10.153], [6.963, 2.118, 9.583], [7.037, 1.801, 5.942], [3.736, 7.984, 8.978], [8.165, 1.283, 14.729], [10.389, 10.293, 9.681], [4.227, 7.091, 6.571], [0.634, 2.072, 6.75], [2.06, 8.692, 7.052], [9.67, 8.564, 12.952], [4.65, 4.298, 12.405], [3.957, 5.905, 10.472], [7.317, 9.306, 12.289], [0.9, 2.41, 11.649], [0.604, 6.501, 12.651], [10.15, 5.696, 7.182], [9.572, 6.979, 12.659], [1.544, 3.213, 7.488], [5.978, 0.838, 9.329], [6.539, 0.26, 5.565], [0.088, 8.867, 8.884], [5.784, 6.479, 8.547], [7.687, 3.846, 7.696], [4.573, 2.698, 7.808], [5.813, 9.321, 11.718], [4.811, 7.06, 9.746], [0.469, 8.68, 7.302], [9.09, 5.178, 6.057], [5.555, 7.928, 10.901], [5.279, 3.87, 8.722], [4.831, 9.549, 12.992], [10.352, 9.984, 6.526], [3.272, 1.915, 11.003], [8.838, 9.826, 12.424], [9.738, 0.863, 8.657], [0.578, 3.989, 12.028], [5.798, 6.813, 6.94], [9.03, 5.432, 10.184], [4.536, 1.378, 8.764], [9.944, 0.983, 7.056], [3.575, 8.362, 7.388], [8.664, 6.292, 13.84], [6.461, 5.6, 6.111], [9.059, 1.544, 16.092], [6.073, 9.755, 6.782], [3.606, 2.213, 16.718], [9.519, 5.755, 8.676], [6.605, 8.215, 6.63], [3.15, 3.108, 7.147], [6.627, 10.364, 8.197], [1.504, 2.949, 9.076], [10.481, 7.232, 6.785], [4.719, 1.232, 22.026], [2.726, 2.698, 19.466], [1.217, 7.953, 23.415], [1.214, 9.206, 21.832], [9.84, 5.011, 20.197], [6.466, 5.368, 22.315], [10.02, 7.744, 19.828], [1.219, 6.481, 22.028], [6.465, 3.993, 23.785], [8.213, 9.208, 21.832], [9.966, 5.37, 22.315], [4.719, 2.701, 23.417], [6.466, 7.858, 19.936], [9.815, 6.236, 18.403], [9.75, 1.036, 17.906], [8.134, 7.469, 18.032], [8.216, 6.484, 22.025], [2.96, 7.88, 19.994], [4.381, 4.86, 18.101], [1.22, 3.955, 21.835], [8.396, 10.036, 18.116], [6.638, 10.44, 20.249], [2.904, 6.533, 18.524], [1.188, 3.809, 19.764], [4.702, 0.182, 14.634], [2.968, 1.553, 23.843], [2.966, 3.994, 23.794], [2.975, 10.328, 20.12], [8.247, 3.668, 19.684], [9.962, 1.555, 23.842], [2.968, 6.805, 23.843], [6.451, 4.8, 20.069], [8.291, 4.868, 18.138], [0.612, 7.898, 16.008], [10.172, 6.16, 16.354], [6.466, 9.245, 23.791], [8.217, 1.236, 22.017], [4.717, 6.483, 22.024], [5.488, 2.122, 19.342], [9.964, 0.119, 22.316], [4.42, 3.663, 19.764], [6.465, 6.802, 23.842], [9.966, 6.804, 23.841], [4.723, 9.208, 21.83], [4.714, 3.956, 21.834], [2.966, 0.119, 22.315], [4.256, 9.233, 15.797], [1.558, 3.213, 15.751], [1.216, 1.231, 22.032], [4.77, 9.013, 19.606], [4.718, 7.952, 23.415], [10.16, 10.41, 19.961], [2.967, 9.246, 23.784], [8.217, 2.703, 23.411], [3.228, 4.234, 16.426], [5.693, 10.263, 18.05], [8.217, 3.96, 21.829], [6.471, 1.552, 23.84], [8.216, 7.953, 23.416], [9.965, 3.996, 23.787], [6.469, 0.116, 22.315], [2.941, 5.193, 20.235], [7.804, 1.87, 18.688], [1.34, 9.176, 19.76], [8.298, 8.82, 19.699], [7.242, 5.004, 15.394], [1.217, 2.704, 23.419], [4.981, 2.045, 13.822], [2.968, 5.366, 22.32], [9.962, 9.246, 23.788], [4.662, 7.548, 18.152], [9.52, 8.956, 15.861], [6.841, 0.347, 15.151], [2.762, 6.288, 16.478], [6.43, 7.484, 15.328], [2.668, 0.978, 14.659], [7.873, 2.773, 14.214], [4.394, 4.769, 15.04], [1.307, 8.078, 17.943], [1.204, 5.221, 18.353], [10.124, 2.69, 19.079], [3.161, 2.58, 12.914], [7.468, 9.066, 16.356], [4.104, 7.304, 15.064], [6.389, 6.231, 18.386], [6.026, 3.848, 14.0], [7.398, 6.411, 14.844], [1.844, 7.098, 13.283], [1.896, 7.972, 14.529], [1.134, 0.872, 17.072], [9.282, 4.409, 15.098]]}, "structure_after_r2SCAN": {"cell_angstrom": [10.5, 10.5, 29.0], "elements": "O O O O O O O O O O Si O O Si O Si O Si Si Si O O Si O Si Si O O O O O O O O O Si Si Si Si O O O O Si Si Si Si O O O O O O Si O Si Si Si O Si Si O O O Si O O O O O O O O O Hf O O Hf O O O O Hf Hf O Hf Hf O O O O O O O Hf Hf Hf O O O Hf O O O O Hf O O O O O Hf Hf O O O O Hf O O O Hf Hf O O Hf Hf O O O Hf O Hf O O Hf Hf O Hf O Hf O O O O O O O O O O O O Lu Lu Lu Lu Lu Be Be O O Lu", "tags": "1111110101100110011011001100011111101000000011001010110101000101010000002122121222221111211211111221122111122212122222112121221122222111112122111111111111111111111", "positions_angstrom": [[2.277, 4.378, 11.93], [3.412, 6.523, 12.817], [9.583, 10.112, 10.993], [1.413, 0.37, 9.936], [10.198, 4.498, 10.856], [10.655, 3.953, 13.495], [4.453, 9.65, 6.919], [9.048, 0.46, 13.426], [8.537, 1.467, 6.47], [8.918, 6.711, 11.139], [3.654, 5.281, 11.793], [7.376, 3.233, 5.157], [0.946, 4.693, 7.159], [6.986, 0.537, 18.463], [5.677, -0.004, 10.666], [6.876, 3.673, 9.08], [5.668, 2.308, 6.682], [2.393, 1.413, 15.918], [1.84, 1.895, 10.307], [7.638, 4.477, 6.198], [7.616, 4.63, 10.162], [6.961, 2.116, 9.601], [7.037, 1.801, 5.942], [3.736, 7.984, 8.978], [8.339, 1.277, 14.629], [10.437, 10.291, 9.653], [4.227, 7.091, 6.571], [0.634, 2.072, 6.75], [2.06, 8.692, 7.052], [9.558, 8.444, 13.081], [4.846, 4.267, 12.117], [3.89, 5.855, 10.317], [7.377, 9.295, 12.163], [0.876, 2.336, 11.584], [0.661, 6.512, 12.588], [10.15, 5.696, 7.182], [9.608, 6.883, 12.617], [1.544, 3.213, 7.488], [5.978, 0.838, 9.329], [6.539, 0.26, 5.565], [0.088, 8.867, 8.884], [5.784, 6.479, 8.547], [7.687, 3.846, 7.696], [4.573, 2.698, 7.808], [5.845, 9.256, 11.678], [4.792, 7.037, 9.719], [0.469, 8.68, 7.302], [9.09, 5.178, 6.057], [5.539, 7.848, 10.915], [5.279, 3.87, 8.722], [4.972, 9.404, 13.057], [10.352, 9.984, 6.526], [3.295, 1.911, 10.928], [8.896, 9.746, 12.386], [9.738, 0.863, 8.657], [0.664, 3.908, 12.001], [5.798, 6.813, 6.94], [9.062, 5.408, 10.178], [4.536, 1.378, 8.764], [9.944, 0.983, 7.056], [3.575, 8.362, 7.388], [8.683, 6.037, 13.69], [6.461, 5.6, 6.111], [9.343, 1.534, 15.886], [6.073, 9.755, 6.782], [3.835, 1.984, 16.479], [9.519, 5.755, 8.676], [6.605, 8.215, 6.63], [3.15, 3.108, 7.147], [6.627, 10.364, 8.197], [1.504, 2.949, 9.076], [10.481, 7.232, 6.785], [5.144, 0.978, 21.597], [3.17, 2.386, 19.254], [1.642, 7.7, 22.987], [1.639, 8.953, 21.404], [10.332, 4.811, 19.754], [6.891, 5.115, 21.886], [10.349, 7.505, 19.454], [1.644, 6.228, 21.599], [6.89, 3.74, 23.357], [8.638, 8.955, 21.404], [10.391, 5.117, 21.887], [5.144, 2.448, 22.988], [6.856, 7.599, 19.69], [10.308, 6.095, 17.997], [10.103, 0.71, 17.585], [8.456, 7.211, 17.631], [8.641, 6.231, 21.597], [3.369, 7.646, 19.564], [4.704, 4.503, 17.63], [1.645, 3.702, 21.407], [8.509, 9.958, 17.888], [6.954, 10.164, 19.866], [3.373, 6.278, 18.121], [1.654, 3.538, 19.34], [4.915, 0.17, 14.631], [3.393, 1.3, 23.414], [3.391, 3.741, 23.365], [3.39, 10.085, 19.726], [8.756, 3.464, 19.219], [10.387, 1.302, 23.414], [3.394, 6.552, 23.415], [6.91, 4.457, 19.46], [8.936, 4.563, 17.564], [0.907, 8.024, 15.763], [10.505, 6.259, 15.939], [6.891, 8.992, 23.362], [8.642, 0.983, 21.588], [5.142, 6.23, 21.595], [5.896, 1.742, 18.739], [10.389, -0.134, 21.888], [4.902, 3.285, 19.281], [6.89, 6.549, 23.414], [10.392, 6.551, 23.413], [5.148, 8.954, 21.402], [5.139, 3.703, 21.406], [3.391, -0.134, 21.887], [4.231, 9.242, 15.729], [1.592, 2.874, 15.741], [1.641, 0.978, 21.604], [5.21, 8.721, 19.224], [5.143, 7.699, 22.986], [10.539, 10.137, 19.549], [3.392, 8.992, 23.356], [8.642, 2.45, 22.983], [3.27, 4.015, 16.125], [6.048, 9.862, 17.649], [8.642, 3.707, 21.401], [6.896, 1.298, 23.411], [8.641, 7.7, 22.988], [10.39, 3.743, 23.358], [6.894, -0.137, 21.886], [3.368, 4.94, 19.798], [8.255, 1.681, 18.439], [1.775, 8.969, 19.35], [8.589, 8.498, 19.343], [7.205, 5.009, 15.432], [1.642, 2.451, 22.991], [5.265, 1.825, 13.509], [3.392, 5.113, 21.891], [10.387, 8.993, 23.359], [5.163, 7.197, 17.79], [9.89, 9.17, 16.031], [7.054, 0.324, 15.126], [3.213, 6.129, 16.047], [6.593, 7.498, 14.956], [2.866, 0.86, 14.427], [7.99, 2.771, 14.146], [4.22, 4.11, 14.515], [1.655, 7.718, 17.643], [1.687, 4.898, 17.816], [10.615, 2.405, 18.699], [3.345, 2.496, 12.876], [7.694, 8.912, 16.124], [4.302, 7.486, 14.692], [6.769, 5.754, 17.631], [6.1, 3.709, 13.745], [7.446, 6.292, 14.625], [1.96, 7.069, 13.108], [2.087, 8.108, 14.228], [1.515, 0.398, 16.858], [9.403, 4.323, 15.078]]}, "run_times": ["melt and quench of 2 cells with the learned potential PET-MAD, 64 runs (163 atoms): 2,660 to 5,688 s each on 4 vCPUs (AMD EPYC, Intel Xeon).", "r²SCAN relaxation, 128 runs (163 atoms): 134 to 571 s each on 16 vCPUs (AMD EPYC, Intel Xeon).", "HSE06 single point, 4 runs (163 atoms): 427 to 854 s each on 16 vCPUs (AMD EPYC, Intel Xeon)."]}